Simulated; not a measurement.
{"formula": "MnP2O6", "space_group": "C2/c", "property": "refractive index and optical absorption", "method": {"name": "r²SCAN+U by independent particles, moved to HSE06's gap, without excitons, local fields, phonons or spin–orbit coupling", "program": "dft", "known_error": "We have no test on magnets, and in our tests on 54 other crystals with direct gaps over 1.2 eV, it missed the refractive index measured below the gap by 3% on average."}, "notes": ["In a magnet one shift for all transitions is crude, and those within an ion's own shell, which colour many such crystals, are missing.", "The onsets share the error of HSE06's gap. We have no test on such salts of divalent manganese, and in our tests on ten ionic halides without moments, to which it gave 4 to 6 eV, HSE06 was 1.1 to 2.6 eV narrower than the measured band gap.", "The remaining notes are on the crystal's structure and ground state.", "In our tests on oxides of divalent Mn or Ni, the gap in r²SCAN with a U was mostly too narrow, by up to 1.8 eV.", "r²SCAN+U can choose the wrong magnetic order, or give one to a crystal that really has none."], "caution": "The crystal's structure or ground state is in some doubt; see the notes after the results.", "values": {"refractive_index_at_long_wavelengths": 1.61, "electronic_permittivity": 2.59, "refractive_index_at_589_nm": 1.62, "refractive_index_at_589_nm_by_polarisation": {"at 40° from a": 1.61, "along b": 1.62, "at 11° from c": 1.63}, "birefringence_at_long_wavelengths": 0.027, "birefringence_at_589_nm": 0.028, "abbe_number": 72, "onset_of_direct_absorption_at_1_per_μm_eV": 6.23, "onset_above_band_gap_eV": 0.69, "onset_of_direct_absorption_at_10_per_μm_eV": 8.35, "direct_absorption_at_589_nm_per_μm": 0, "efficiency_of_an_ideal_solar_cell_0.5_μm_thick_by_direct_absorption_percent": 0.0}, "measured": ["Measured on Mn(PO3)2 (amorphous): refractive index 1.577 (at 546.06 nm, melt-quenched glass)."], "structure": {"cell": {"a": 12.113, "b": 8.47, "c": 10.245, "beta": 119.44}, "sites": [["Mn", "4c", 0.25, 0.25, 0], ["Mn", "4e", 0, 0.5442, 0.25], ["P", "8f", 0.0091, 0.2335, 0.4782], ["P", "8f", 0.1938, 0.0069, 0.6943], ["O", "8f", 0.0343, 0.372, 0.4104], ["O", "8f", 0.0455, 0.257, 0.9189], ["O", "8f", 0.0792, 0.1128, 0.1525], ["O", "8f", 0.1378, 0.1354, 0.563], ["O", "8f", 0.2045, 0.423, 0.8229], ["O", "8f", 0.2282, 0.0775, 0.8406]], "relaxed_in": "r²SCAN+U (U = 1.7 eV on Mn)", "starting_structure": "a measured one from the Crystallography Open Database"}, "ground_state": {"method": "r²SCAN+U", "program": "dft", "energy_above_hull_meV_per_atom": 0, "magnetic_order": "ferrimagnetic", "kind_of_order_is_decided_in_this_method": false}, "notes_on_the_results": {"notes": ["Every transition is moved up by 1.10 eV, which makes the least direct gap 5.58 eV, as in HSE06. The band gap in HSE06 is 5.55 eV, and without phonons nothing is absorbed between the two.", "The transition across r²SCAN+U's least direct gap, at Γ, is forbidden or nearly so: its Kane energy 2|p|²/m is under 0.01 eV. The first transition at that point whose mean Kane energy is 1 eV or more lies 2.80 eV higher.", "Direct absorption that is under 1 per μm, but can still matter in a thick piece, begins at the least direct gap of 5.58 eV.", "Some polarisation reaches 1 per μm at 6.22 eV, and at 6.56 eV all of them do, a spread of 0.35 eV. The first polarisation lies at 36° from c and the last at 39° from a, 86° apart. In between, the strongest absorption falls back to 0.71 per μm, at 6.32 eV.", "Up to 13 eV, the mean ε₂, smoothed, has a peak of 3.3 at 11.4 eV.", "The remaining notes are on the crystal's structure and ground state.", "The magnetic order is undecided, since the lowest states are too close to rank with confidence.", "The gap depends on the order: in r²SCAN+U and on the same k-points, another state, with opposed spins and no net moment, has a gap that is 0.14 eV wider."]}, "run_times": {"this_property": ["HSE06 single point (36 atoms, 16 k-points, spin-polarised): 38 s on 16 vCPUs (AMD EPYC).", "r²SCAN+U single point with independent-particle optics, 2 runs (36 atoms, 100 k-points, spin-polarised): 1.8 min (1 k-point for the optics, 80 empty bands) and 28 min (121 empty bands) on 16 vCPUs (AMD EPYC).", "Together these used 8.1 vCPU-hours."]}}